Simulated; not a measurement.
{"step": "Ru(CH3)Cp(CO)2* → Ru(CH2)Cp(CO)2* + H*", "covered_by": "CH3*, 10 in the cell, or 6.3 a nm²", "abbreviations": {"Cp": "cyclopentadienyl, C5H5"}, "face": "Ru(0001)", "about": "Part of a network of reactions for the thermal atomic layer deposition of Ru on itself. The slab was cut from the crystal at rev-vdW-DF2's lattice (a = 2.711, c = 4.276 Å), and is 6.4 Å thick, with its lowest 50% of atoms held. In rev-vdW-DF2's tests of this slab with Cl, CO and an adatom, a finer k-mesh than the energies' moved an energy of adsorption by up to 0.01 eV (0.5%), a wider cell (where the site was the same) by 0.01 eV (0.6%), and more held layers by 0.07 eV (3.3%), where the percentages are of those energies' mean size.", "method": "Plane-wave PAW DFT in our DFT code. rev-vdW-DF2 made the structures and vibrations, from starts that learned potentials proposed, and r²SCAN+rVV10, optB88-vdW and RPBE are single points on those structures. optB88-vdW is close kin to rev-vdW-DF2, so their agreement shows little. RPBE has no dispersion, so it binds large fragments too weakly, to the slab and to each other. A star marks what is adsorbed. Energies are electronic, with no zero-point energy unless they say so. PET-MAD ran with D3 dispersion. The slab is Ru100, with its lowest 50 atoms held, in a cell of 1.59 nm² by 25 Å, with a dipole correction. Its k-mesh is 2×2 shifted for structures and 3×3 shifted for energies, which are extrapolated from a Gaussian smearing of 0.2 eV. Each energy had a search for lower electronic states. rev-vdW-DF2's also tested for a magnet, and the other methods have spin only where it found one. In a bond or a structure the slab's atoms are marked (s) and the layer's (l), and z is from the slab's highest atom under the layer alone. Atoms count as bonded within 1.22 times the sum of their covalent radii plus 0.1 Å, and hollows of different stacking aren't told apart. Wavenumbers are with the slab held still, so by the reduced mass the stretch of a bond to one of its atoms is too low, by up to about half where that atom is much the lighter. The layer is held still too, so the stretch of a heavy atom's bond to one of its light atoms can be several times too low. The layer's copies are spectators, and whatever the equation names is added to them. Every structure has that same count, which stay whole on the slab but are arranged anew, and its energy is taken against the layer alone, as its own search arranged it, which needn't be the lowest way. What is added can squeeze the spectators into the rest of a small cell, which can cost more than on a wide face at this coverage. Only a metal atom that is added, bare or in a complex, may bond to spectators, and not if one of its ligands is their like. Any other bond to one counts as another species, and so as another step. Whether such a layer would form, or last at a process's temperature, isn't tested here. Each reactant and product is at its lowest found, in a cell of its own with the whole layer. But Ru(CH3)Cp(CO)2* was sought by landing the free molecule, so a lower form may lie behind a barrier. A path may pass through such a form, and the values still count from the given one.", "the_layer_alone_in_rev-vdW-DF2": {"copies_by_their_bonds": {"C to 3 Ru": 7, "C to 1 Ru": 2, "C to 2 Ru": 1}}, "search": "The learned potential PET-MAD began 18 scans and 40 guesses with the bonds half made, tried tops in 64 further arrangements of the spectators, and refined the lowest. A further search put DFT's top on the clean face among the spectators. DFT tried only the lowest few paths, and a lower one may exist. Moves between sites, of the spectators too, are taken to be faster than the step.", "known_errors": ["Against 15 barriers of small molecules on Ru, Rh, Ir and NiAl, derived from measurements (three are those of functionals that match molecular beams, one of them RPBE), the mean absolute error was 0.41 eV (46% of the mean size) in rev-vdW-DF2, 0.50 (55%) in r²SCAN+rVV10, 0.35 (39%) in optB88-vdW and 0.16 (18%) in RPBE. On average rev-vdW-DF2 put the 7 from the gas 0.56 eV (77%) too low, the 5 splittings on the surface 0.29 eV (31%) too low and the 3 recombinations 0.28 eV (22%) too high. In rev-vdW-DF2, 29 differences between them of over 0.2 eV (0.87 on average) were 58% off, and 86% had the right sign. So rev-vdW-DF2 missed our pass mark (0.2 eV and 25%, with differences under 50% off and 85% right in sign). RPBE met it. Trends between faces are barely tested. No measured case had a halogen, a precursor or a large ligand, or was on Mo or a silicide.", "In all 26 whole reactions that were checked against tabulated enthalpies (of metal halides, carbonyls and RuO₄), all four methods put the way from the gaseous precursor to the film too far uphill, by a mean 1.6 to 1.9 eV a molecule (47% to 57% of the mean size). Their spread doesn't show this error, and how it's shared among the steps is unknown.", "That check is of clean faces. Among spectators only two values were checked, water's binding among O on Ru and CO's barrier to burning among O on Rh (with 0.44 of a layer, against the measured 0.5), and the mean absolute error was 0.18 eV (20% of the mean size) in rev-vdW-DF2, 0.33 (37%) in r²SCAN+rVV10, 0.18 (21%) in optB88-vdW and 0.27 (30%) in RPBE. These are too few for a pass.", "A lower arrangement may exist. A fragment that is no step's reactant has seldom had such a start.", "Of 161 random states and tops on covered faces, a search twice as long from another seed found one lower by over 0.1 eV for 29 (18%), by 1.12 eV at most, and only a higher one for 25. It found one for 1 of the 2 that had none.", "In 14 random cases with no spin in the narrower cells, VASP's r²SCAN+rVV10 gave the saddles' heights over their two ends within 0.008 eV of this program's on average (1.0% of their mean size), and 0.04 eV at worst."], "outcome": "The top is a saddle that was converged on DFT's forces, with a negative curvature along its mode. DFT relaxations from its two sides gave the structures before and after it. Those could stop at 0.05 eV/Å, so either may be a shelf and no true minimum.", "top_above_the_reactants_eV": {"covered": {"rev-vdW-DF2": 0.64, "r²SCAN+rVV10": 0.7, "optB88-vdW": 0.67, "RPBE": 0.54, "range": "0.16 eV, 25% of their mean size (0.06 eV without RPBE)"}, "clean": {"rev-vdW-DF2": 0.31, "r²SCAN+rVV10": 0.25, "optB88-vdW": 0.4, "RPBE": 0.4}}, "top_above_the_free_molecule_eV": {"covered": {"rev-vdW-DF2": -0.58, "r²SCAN+rVV10": -0.92, "optB88-vdW": -0.71, "RPBE": 2.29, "range": "3.21 eV, 285% of their mean size (0.34 eV without RPBE)", "signs": "differ, but only by RPBE's"}, "clean": {"rev-vdW-DF2": -2.52, "r²SCAN+rVV10": -3.08, "optB88-vdW": -2.24, "RPBE": -0.02}}, "rise_of_the_top_from_the_clean_face_eV": {"rev-vdW-DF2": 1.94, "r²SCAN+rVV10": 2.17, "optB88-vdW": 1.53, "RPBE": 2.31, "range": "0.78 eV, 39% of their mean size (0.64 eV without RPBE)", "signs": "agree"}, "rates": {"about": "By transition-state theory, at kT/h over the highest in free energy of the top and the two sides, with no tunnelling, diffusion or count of equivalent paths. Where two fragments meet, a constant is per site, and is to be multiplied by both coverages. The adsorbate's atoms vibrate harmonically on a rigid slab, with imaginary modes and those under 50 cm⁻¹ raised to that, which understates the entropy of what is loosely bound. They leave out the layer's own vibrations and the entropy of its arrangements. The products apart have no energy here, so no rise to them is counted.", "°C": [200, 300, 400], "forward": {"rev-vdW-DF2_zero_point_change_to_the_top_eV": -0.15, "rev-vdW-DF2_prefactor_over_the_top_at_300_°C_per_s": "3.5e+12", "log10_rate_constant_per_s": {"rev-vdW-DF2": [7.2, 8.2, 8.9], "r²SCAN+rVV10": [6.6, 7.7, 8.5], "optB88-vdW": [6.9, 7.9, 8.7], "RPBE": [8.3, 9.1, 9.6], "range": [1.7, 1.4, 1.1], "range_without_RPBE": [0.6, 0.5, 0.4]}}, "from_the_gas": {"about": "Of an ideal gas that is trapped at every collision, and then either leaves or takes this step, on 15 sites a nm². It assumes a free way to where the path begins, which may be a ready hole in the layer, so the real chance may be orders of magnitude lower.", "collisions_per_site_and_s_at_10_Pa": [5200.0, 4800.0, 4400.0], "log10_chance_per_collision_if_the_way_in_is_free": {"rev-vdW-DF2": [-0.4, -1.3, -2.2], "r²SCAN+rVV10": [0.0, 0.0, -0.2], "optB88-vdW": [0.0, -0.4, -1.2], "RPBE": [-30.7, -26.6, -23.6], "range": [30.7, 26.6, 23.4], "range_without_RPBE": [0.4, 1.3, 2.0]}}}, "in_rev-vdW-DF2": {"apart": {"Ru(CH3)Cp(CO)2*": "Ru to 3 Ru; C to 3 Ru (×2); O to 1 Ru (×2)"}, "along_the_path": {"before": {"eV_against_the_top_on_the_structures_mesh": -0.19, "parting_C2–H4_Å": 1.1, "bonded": "Ru to 3 Ru; C to 1 Ru; C to 3 Ru; O to 1 Ru"}, "top": {"eV_against_the_top_on_the_structures_mesh": 0.0, "parting_C2–H4_Å": 1.47, "bonded": "Ru to 3 Ru; C to 1 Ru (×2); H to 2 Ru; C to 3 Ru; O to 1 Ru"}, "after": {"eV_against_the_top_on_the_structures_mesh": -0.45, "parting_C2–H4_Å": 2.33, "bonded": "Ru to 3 Ru; C to 2 Ru; H to 3 Ru; C to 1 Ru; C to 3 Ru; O to 1 Ru"}}, "at_the_top": {"bonds_to_the_slab_Å": {"Ru1–Ru(s)": [2.81, 2.84, 2.89], "C2–Ru(s)": [2.16], "H4–Ru(s)": [1.76, 2.0], "C16–Ru(s)": [1.93], "C18–Ru(s)": [2.06, 2.13, 2.19], "O19–Ru(s)": [2.14]}, "own_bonds_Å": {"Ru1–C2": 2.13, "Ru1–C6": 2.32, "Ru1–C8": 2.34, "C6–C8": 1.42, "Ru1–C10": 2.27, "C8–C10": 1.43, "Ru1–C12": 2.22, "C10–C12": 1.42, "Ru1–C14": 2.24, "C6–C14": 1.43, "C12–C14": 1.44, "Ru1–C16": 2.15, "C16–O17": 1.2, "Ru1–C18": 2.05, "C18–O19": 1.28}, "bader_charge_e": -0.98, "bader_charges_e": {"Ru1": 0.67, "C2": -0.29, "C6": -0.07, "C8": -0.1, "C10": -0.08, "C12": -0.09, "C14": -0.1, "C16": 0.65, "O17": -1.15, "C18": 0.28, "O19": -1.06}, "work_function_eV": {"the_layer_alone": 3.97, "with_it": 4.0}, "wavenumbers_cm-1": "737i 67 81 102 117 134 150 167 180 207 251 270 299 318 325 338 389 400 403 444 460 471 549 561 570 580 734 795 812 817 822 838 899 913 977 992 1002 1044 1048 1052 1116 1242 1294 1343 1351 1359 1409 1416 1483 1682 2938 3022 3141 3147 3158 3163 3180", "to_the_nearest_spectators_Å": ["H3–H(l) 1.96", "H9–H(l) 2.05", "H3–H(l) 2.18"], "structure_Å": "Ru1 0.00 0.00 2.47; C2 -0.51 -2.06 2.31; H3 -1.54 -2.29 2.61; H4 -0.30 -3.09 1.28; H5 0.20 -2.62 2.95; C6 -0.66 1.23 4.33; H7 -1.57 1.82 4.33; C8 0.63 1.70 3.95; H9 0.88 2.71 3.66; C10 1.53 0.60 4.04; H11 2.59 0.61 3.80; C12 0.81 -0.55 4.47; H13 1.23 -1.53 4.64; C14 -0.57 -0.16 4.64; H15 -1.39 -0.79 4.95; C16 -2.01 0.49 1.91; O17 -2.91 0.60 2.70; C18 1.57 -0.79 1.42; O19 2.51 -1.41 2.02; Ru(s) -0.04 -1.70 0.24; Ru(s) -1.39 0.66 0.09; Ru(s) 1.36 0.71 0.02; Ru(s) -1.41 -4.07 -0.06; Ru(s) 2.77 -1.71 -0.08; H(l) -3.33 -1.83 1.98; H(l) 2.02 3.96 2.50; H(l) -1.96 -4.38 2.15"}}, "notes": ["In RPBE the reactant lies above the free molecule at this structure, so barriers and rates from that state mean little there."], "doubts": ["The barrier to getting through the layer from the gas has no estimate here, and may be what limits this step.", "Some of these results are doubtful; see the notes after them."], "notes_on_the_results": {"doubts": ["On PET-MAD 16 of 112 starts of Ru(CH3)Cp(CO)2* on the clean face broke up, so it may split as it lands. Its state is only the lowest that stayed whole."]}, "run_times": ["a search for a fragment's layers with the learned potential PET-MAD (200 atoms): 6,570 s on 16 vCPUs (AMD EPYC).", "anneals by molecular dynamics, and relaxations with a learned potential, and not DFT (140 atoms): 137 s on one shared H100.", "relaxations with a learned potential, and not DFT (140 atoms): 2 s on one shared H100.", "rev-vdW-DF2 relaxation of a slab in our DFT code, 5 runs (140 atoms): 140 to 1,075 s each on 16 vCPUs (AMD EPYC, Intel Xeon).", "rev-vdW-DF2 single point on a slab in our DFT code, with a search for lower electronic states, 4 runs (140 to 159 atoms): 186 to 935 s each on 16 vCPUs (AMD EPYC, Intel Xeon).", "a search for a fragment's poses with the learned potential PET-MAD (119 atoms): 1,992 s on 16 vCPUs (Intel Xeon).", "a search for a step's saddles with the learned potential PET-MAD, 3 runs (119 to 159 atoms): 620 to 1,142 s each on 16 vCPUs (AMD EPYC).", "a search for a fragment's poses among spectators with the learned potential PET-MAD (159 atoms): 2,092 s on 16 vCPUs (Intel Xeon).", "rev-vdW-DF2 search for a saddle and its ends in our DFT code, with the learned potential PET-MAD choosing the steps, 3 runs (159 atoms): 963 to 2,741 s each on 16 vCPUs (AMD EPYC).", "r²SCAN+rVV10 single point on a slab in our DFT code, with a search for lower electronic states, 2 runs (140 to 159 atoms): 404 to 628 s each on 16 vCPUs (AMD EPYC, Intel Xeon).", "optB88-vdW single point on a slab in our DFT code, with a search for lower electronic states, 2 runs (140 to 159 atoms): 175 to 194 s each on 16 vCPUs (Intel Xeon).", "RPBE single point on a slab in our DFT code, with a search for lower electronic states, 2 runs (140 to 159 atoms): 129 to 203 s each on 16 vCPUs (AMD EPYC, Intel Xeon).", "rev-vdW-DF2 force constants of an adsorbate by finite differences in our DFT code, 4 runs (159 atoms): 1,186 to 3,049 s each on 16 vCPUs (Intel Xeon)."]}